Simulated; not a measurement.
{"formula": "C11H11ClO3", "space_group": "P2_1", "property": "band gap under pressure", "method": {"name": "r²SCAN+rVV10, from cells of slightly less and more volume with the shape and atoms relaxed, at 0 K", "program": "dft", "known_error": "In our tests of r²SCAN on nine mostly stiff crystals without moments, the gap's dE/d ln V was on average 1.0 eV from the measured one and its dE/dP 7 meV per GPa, though a soft crystal's error per GPa can be many times that."}, "notes": ["Its molecules, chains or layers are only weakly bound to one another, so the modulus, and any slope per GPa, is rough.", "The remaining notes are on the crystal's structure and ground state.", "In a crystal of molecules, the gap in r²SCAN+rVV10 was typically 35 to 45% narrower than by G₀W₀ in our tests."], "caution": "Some of these results are doubtful; see the notes after them.", "values": {"gap_slope_with_pressure_meV_per_GPa": -61.2, "gap_slope_with_log_volume_eV": 0.64, "least_direct_gap_slope_with_log_volume_eV": 0.45, "hydrostatic_bulk_modulus_GPa": 10.5}, "structure": {"cell": {"a": 7.207, "b": 5.566, "c": 12.796, "beta": 92.04}, "sites": [["C", "2a", 0.0538, -0.0034, 0.2915], ["C", "2a", 0.1591, 0.1998, 0.2995], ["C", "2a", 0.1506, 0.0706, 0.1328], ["C", "2a", 0.1625, 1, 0.0262], ["C", "2a", 0.2214, 0.2486, 0.1978], ["C", "2a", 0.2431, 0.12, 0.9468], ["C", "2a", 0.2505, 0.9924, 0.8491], ["C", "2a", 0.2552, 0.9056, 0.5908], ["C", "2a", 0.269, 0.6953, 0.5195], ["C", "2a", 0.3234, 0.3655, 0.9624], ["C", "2a", 0.3423, 0.0358, 0.7617], ["H", "2a", 0.0227, 0.3907, 0.6541], ["H", "2a", 0.1008, 0.8257, 0.0095], ["H", "2a", 0.1892, 0.3002, 0.3702], ["H", "2a", 0.1288, 0.646, 0.4923], ["H", "2a", 0.1732, 0.8249, 0.845], ["H", "2a", 0.3102, 0.3941, 0.176], ["H", "2a", 0.2447, 0.4645, 0.0195], ["H", "2a", 0.3214, 0.4679, 0.8901], ["H", "2a", 0.3366, 0.543, 0.558], ["H", "2a", 0.3446, 0.7497, 0.4509], ["H", "2a", 0.4679, 0.3574, 0.9917], ["O", "2a", 0.0471, 0.9161, 0.1917], ["O", "2a", 0.178, 0.0932, 0.5711], ["O", "2a", 0.3439, 0.8607, 0.6852], ["Cl", "2a", 0.4872, 0.2744, 0.7376]], "relaxed_in": "r²SCAN+rVV10", "starting_structure": "a measured one from the Crystallography Open Database"}, "ground_state": {"method": "r²SCAN+rVV10", "program": "dft", "energy_above_hull_meV_per_atom": 273, "band_gap_eV": 2.43, "magnetic_order": "none"}, "notes_on_the_results": {"notes": ["With 2% less and more volume (steps of 0.02 in ln V), and the shape and atoms relaxed, the pressure changes by +0.23 and −0.19 GPa, which is a bulk modulus of 10.5 GPa. Each 1% of volume changes a by 0.48%, b by 0.34% and c by 0.18%, and the angles too.", "The r²SCAN+rVV10 gap changes by −13 meV when squeezed and by +12 meV when stretched, so dE/d ln V is 0.64 eV and dE/dP is −61.2 meV per GPa.", "The least direct gap changes by −9 meV when squeezed and by +9 meV when stretched, so its dE/d ln V is 0.45 eV and its dE/dP is −42.4 meV per GPa.", "A slope of under 1 eV in the volume is within the method's error, so even its sign is unsure.", "The remaining notes are on the crystal's structure and ground state.", "Its volume ends 6% smaller than in the measured structure from which it began. The calculation leaves out thermal and zero-point expansion."]}, "run_times": {"this_property": ["r²SCAN+rVV10 relaxation in a fixed cell, 9 runs (52 atoms, 80 k-points): from 32 s (1 step) to 2.3 min (11 steps) on 16 vCPUs, summing to 14 min.", "r²SCAN+rVV10 single point with band energies, 3 runs (52 atoms): from 14 s to 19 s (both of those: 24 k-points, bands at 29 k-points) on 16 vCPUs (Intel Xeon), summing to 51 s.", "Together these used 3.9 vCPU-hours."]}}